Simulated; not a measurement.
{"material": "amorphous SiO₂/largely crystalline HfO₂ with an oxide layer of 50% B and 50% V", "family": "dipole layers between amorphous silica and largely crystalline hafnia", "design": {"dopant": "B", "codopant": "V", "share": 50}, "added_cations_1e14_per_cm2": {"B": 3.63, "V": 3.63}, "method": "Learned potentials made this structure. NEP89 quenched the two films, and PET-MAD relaxed them, and then, with every mass set to 25 u, melted the middle of the stack at 5000 K, held it at 3200 K for 4.5 ps, cooled it to 1400 K in 9 ps and then to 100 K, and relaxed it. r²SCAN at 500 eV (PAW, Γ point, dipole correction) then relaxed it for up to 12 steps, towards 0.12 eV/Å. Atoms tagged 0 stayed where the potentials put them, and those tagged 2 moved as one body. The undoped stacks' and crystalline oxides' values were calculated beforehand in the DFT code, with the same PAW files. A threshold shift is the vacuum step of a blank, which is the same stack with a layer of HfO₂, less this stack's.", "check_against_measurements": "This method missed its check: for six elements, differences between mean shifts were 0.32 V off, where 0.25 was allowed and predicting no change gives 0.44. That supports a large change's direction, and not its size. The other quantities are unchecked. No measured shift was compared for B. No measured shift was compared for V.", "limits": "There is no silicon channel, gate metal or fixed charge, and the layer was put at the interface by hand. The potentials have no explicit long-range electrostatics. PET-MAD's energies favour large dipoles more than r²SCAN's do, so it probably exaggerates differences between layers. The slab's free faces can set its gap. The melt's height is fixed by an assumed volume for each oxide, which the added thickness mostly repeats.", "note": "This is one small glass. Its step scatters from glass to glass by 0.6 to 1.2 V, depending on the layer, so only the mean of many is a prediction. A state's shares are as the DFT code divides it among the atoms, and another division would give other shares.", "zero_of_the_shifts": "The blank only adds HfO₂ to HfO₂, which should shift nothing, yet its vacuum step lies 0.26 ± 0.05 V from that of the stack with no layer, for an unknown cause. So the zero of these shifts is unsure by about that much, and those from the blank were mostly more negative than the measured ones. This layer's mean shift is negative from the blank and positive from the stack with no layer, so the calculation doesn't show which way it moves a threshold.", "threshold_shift_of_all_cells_V": {"mean": -0.164, "standard_error": 0.074, "cells": 119, "mean_from_the_stack_with_no_layer": 0.111}, "r2SCAN": {"vacuum_step_hafnia_less_silica_eV": -1.209, "slab_gap_eV": 2.292, "highest_filled_state_shares": {"Si": 0.0, "O": 0.94, "Hf": 0.04, "B": 0.02, "V": 0.0}, "lowest_empty_state_shares": {"Si": 0.0, "O": 0.28, "Hf": 0.01, "B": 0.0, "V": 0.7}, "threshold_shift_V": -0.643, "largest_force_left_eV_per_angstrom": 0.118, "dopants": {"B": {"effective_coordination_number": 3.41, "oxygen_bond_angstrom": 1.422, "share_of_its_oxygens_on_Si": 0.07, "share_of_its_oxygens_on_Hf": 0.71}, "V": {"effective_coordination_number": 3.83, "oxygen_bond_angstrom": 1.704, "share_of_its_oxygens_on_Si": 0.07, "share_of_its_oxygens_on_Hf": 0.5}}, "Si_O_Si_bridges": 46, "oxygens_on_one_Si": 4, "O_O_bonds": 0}, "structure_from_the_learned_potentials": {"cell_angstrom": [10.5, 10.5, 29.0], "elements": "Si Si Si O O O O O Si O O O O O O O O O Si O Si O O O Si O O O O O Si O Si O O Si Si O Si Si Si O O O Si O O O Si O O Si O Si Si O O O O O O O O Si O O O Si Si O Si Si Hf O O Hf Hf O Hf O O O O O O Hf O Hf O Hf Hf O O Hf Hf O O O O Hf O O Hf O O O O Hf Hf Hf O Hf O O O O O Hf O O O O O Hf O Hf Hf O Hf O O O Hf O Hf O O O O O Hf O O O O B B V O V V O O O O B O O V O O O B O O O O O", "tags": "101000110010010110110100101010110101100011110110011011010001100101011000122122212221121222221212122211121121112211112121112121221111222221211121111111111111111111111111", "positions_angstrom": [[4.623, 8.279, 11.27], [5.356, 6.507, 5.713], [5.475, 1.762, 9.034], [4.18, 5.397, 5.552], [1.628, 4.806, 5.481], [1.114, 8.47, 7.647], [2.149, 1.641, 9.852], [3.033, 3.527, 11.512], [8.049, 5.33, 5.925], [6.78, 2.412, 8.378], [9.238, 1.099, 12.818], [6.089, 2.103, 5.861], [2.906, 4.525, 7.776], [1.319, 1.807, 12.338], [0.042, 10.028, 5.848], [8.38, 3.067, 11.238], [2.006, 5.526, 12.796], [6.75, 5.894, 5.12], [3.002, 5.588, 9.01], [5.435, 9.476, 11.997], [1.043, 8.726, 6.055], [5.21, 8.09, 9.751], [2.514, 9.02, 5.496], [9.442, 9.755, 8.181], [0.594, 1.746, 9.347], [4.476, 9.098, 7.399], [3.022, 8.622, 11.376], [7.927, 3.803, 6.433], [0.763, 9.826, 12.433], [8.487, 1.21, 6.63], [9.454, 4.002, 10.476], [10.229, 0.887, 10.443], [0.017, 8.71, 8.805], [1.34, 0.686, 17.892], [3.513, 2.834, 5.839], [0.104, 0.754, 12.033], [8.004, 2.13, 12.524], [0.571, 7.324, 5.395], [4.574, 1.642, 6.212], [4.758, 7.742, 8.233], [2.634, 1.972, 11.394], [6.616, 1.336, 12.287], [5.727, 0.47, 9.952], [3.914, 1.078, 11.843], [0.358, 5.767, 5.834], [0.038, 3.239, 9.558], [0.954, 9.223, 9.972], [5.62, 6.753, 7.296], [9.351, 6.058, 8.359], [1.718, 5.64, 10.006], [8.753, 5.012, 9.435], [4.083, 9.208, 5.818], [4.26, 5.278, 9.986], [1.057, 5.806, 11.476], [9.804, 0.37, 7.052], [9.694, 7.388, 9.2], [4.896, 7.964, 5.094], [0.142, 5.61, 7.454], [4.504, 1.344, 7.817], [5.037, 2.878, 10.089], [10.276, 4.85, 11.588], [0.369, 1.413, 7.757], [4.37, 0.25, 5.395], [4.492, 4.062, 11.018], [9.456, 5.36, 5.098], [0.681, 7.344, 11.723], [3.315, 7.041, 8.4], [1.416, 8.739, 11.427], [5.432, 0.517, 11.554], [8.207, 6.273, 7.245], [3.06, 4.377, 6.153], [7.349, 2.369, 6.842], [3.264, 2.559, 18.326], [9.947, 5.217, 23.85], [6.45, 8.024, 23.905], [8.171, 0.137, 19.558], [1.2, 9.175, 23.474], [9.949, 10.466, 23.851], [8.198, 3.924, 23.479], [5.203, 9.574, 17.908], [1.199, 7.705, 22.084], [1.197, 5.18, 21.892], [2.947, 5.217, 23.845], [9.868, 3.805, 19.788], [4.265, 4.148, 17.907], [2.949, 1.341, 22.375], [3.642, 0.896, 16.63], [8.201, 9.174, 23.478], [6.446, 2.774, 23.906], [6.448, 1.338, 22.381], [1.198, 3.925, 23.474], [8.196, 2.453, 22.092], [0.835, 8.642, 18.942], [2.949, 6.591, 22.376], [9.888, 7.308, 18.48], [4.707, 10.43, 21.893], [6.485, 1.226, 20.381], [2.95, 8.027, 23.901], [4.704, 5.181, 21.894], [4.699, 3.924, 23.476], [3.156, 9.17, 19.769], [2.933, 6.309, 20.247], [2.723, 7.574, 18.616], [8.199, 7.704, 22.09], [9.273, 0.174, 17.51], [0.341, 9.486, 15.648], [8.198, 5.177, 21.895], [6.583, 7.703, 18.674], [8.291, 6.675, 15.302], [1.325, 10.387, 19.781], [4.701, 7.705, 22.087], [9.946, 1.338, 22.378], [2.905, 3.769, 19.96], [8.087, 6.169, 18.267], [9.512, 4.32, 16.88], [6.448, 6.255, 20.215], [8.198, 10.428, 21.896], [5.312, 5.856, 13.654], [6.448, 5.215, 23.853], [9.993, 0.735, 20.205], [9.91, 7.338, 16.445], [1.358, 3.448, 17.858], [1.197, 10.43, 21.892], [8.178, 4.806, 19.81], [9.952, 8.026, 23.902], [4.791, 10.453, 19.799], [4.702, 9.175, 23.476], [1.196, 2.454, 22.084], [1.115, 4.77, 19.788], [1.223, 6.162, 18.285], [6.466, 3.638, 19.583], [9.925, 6.311, 20.256], [6.45, 6.588, 22.379], [4.699, 2.455, 22.086], [9.948, 6.589, 22.377], [6.449, 10.465, 23.854], [2.95, 10.467, 23.844], [7.526, 1.707, 18.453], [2.947, 2.777, 23.9], [6.392, 9.219, 20.001], [4.635, 5.096, 19.639], [2.936, 1.158, 20.107], [9.949, 2.776, 23.903], [5.257, 9.264, 15.246], [5.08, 1.76, 18.721], [10.394, 8.142, 15.273], [6.428, 2.202, 19.18], [4.18, 9.816, 16.567], [1.331, 4.618, 15.321], [2.012, 5.949, 14.472], [0.128, 0.386, 16.665], [1.18, 7.367, 14.78], [5.373, 4.379, 12.319], [3.695, 6.061, 14.822], [7.819, 3.037, 13.837], [6.167, 8.258, 15.379], [2.954, 8.67, 16.839], [4.675, 6.842, 18.438], [0.365, 3.601, 16.446], [0.066, 1.972, 15.827], [6.802, 4.983, 14.794], [9.035, 5.077, 14.31], [7.919, 4.308, 14.288], [6.831, 7.86, 16.529], [8.487, 8.702, 18.864], [9.346, 8.012, 14.338], [4.857, 6.981, 12.156], [6.541, 7.484, 14.296]]}, "structure_after_r2SCAN": {"cell_angstrom": [10.5, 10.5, 29.0], "elements": "Si Si Si O O O O O Si O O O O O O O O O Si O Si O O O Si O O O O O Si O Si O O Si Si O Si Si Si O O O Si O O O Si O O Si O Si Si O O O O O O O O Si O O O Si Si O Si Si Hf O O Hf Hf O Hf O O O O O O Hf O Hf O Hf Hf O O Hf Hf O O O O Hf O O Hf O O O O Hf Hf Hf O Hf O O O O O Hf O O O O O Hf O Hf Hf O Hf O O O Hf O Hf O O O O O Hf O O O O B B V O V V O O O O B O O V O O O B O O O O O", "tags": "101000110010010110110100101010110101100011110110011011010001100101011000122122212221121222221212122211121121112211112121112121221111222221211121111111111111111111111111", "positions_angstrom": [[4.683, 8.247, 11.276], [5.356, 6.507, 5.713], [5.489, 1.736, 9.025], [4.18, 5.397, 5.552], [1.628, 4.806, 5.481], [1.114, 8.47, 7.647], [2.214, 1.683, 9.83], [3.141, 3.517, 11.552], [8.049, 5.33, 5.925], [6.78, 2.412, 8.378], [9.293, 1.002, 12.754], [6.089, 2.103, 5.861], [2.906, 4.525, 7.776], [1.375, 1.805, 12.309], [0.042, 10.028, 5.848], [8.433, 3.021, 11.225], [1.968, 5.345, 12.858], [6.75, 5.894, 5.12], [3.023, 5.58, 9.019], [5.49, 9.454, 11.991], [1.043, 8.726, 6.055], [5.248, 8.053, 9.747], [2.514, 9.02, 5.496], [9.442, 9.755, 8.181], [0.653, 1.76, 9.333], [4.476, 9.098, 7.399], [3.087, 8.589, 11.341], [7.927, 3.803, 6.433], [0.867, 9.816, 12.423], [8.487, 1.21, 6.63], [9.476, 3.993, 10.468], [10.321, 0.86, 10.411], [0.017, 8.71, 8.805], [1.616, 0.319, 18.145], [3.513, 2.834, 5.839], [0.186, 0.724, 12.002], [8.074, 2.053, 12.492], [0.571, 7.324, 5.395], [4.574, 1.642, 6.212], [4.758, 7.742, 8.233], [2.702, 1.977, 11.381], [6.662, 1.304, 12.262], [5.758, 0.443, 9.933], [3.957, 1.046, 11.825], [0.358, 5.767, 5.834], [0.09, 3.246, 9.574], [0.966, 9.148, 9.991], [5.62, 6.753, 7.296], [9.351, 6.058, 8.359], [1.765, 5.607, 10.056], [8.765, 4.985, 9.416], [4.083, 9.208, 5.818], [4.306, 5.27, 9.966], [1.09, 5.76, 11.527], [9.804, 0.37, 7.052], [9.694, 7.383, 9.199], [4.896, 7.964, 5.094], [0.142, 5.61, 7.454], [4.504, 1.344, 7.817], [5.051, 2.85, 10.071], [10.251, 4.878, 11.582], [0.369, 1.413, 7.757], [4.37, 0.25, 5.395], [4.572, 4.058, 10.996], [9.456, 5.36, 5.098], [0.791, 7.304, 11.817], [3.315, 7.041, 8.4], [1.484, 8.696, 11.435], [5.474, 0.489, 11.536], [8.207, 6.273, 7.245], [3.06, 4.377, 6.153], [7.349, 2.369, 6.842], [3.511, 2.093, 18.53], [10.205, 4.73, 24.043], [6.708, 7.537, 24.098], [8.434, -0.312, 19.734], [1.458, 8.688, 23.667], [10.207, 9.98, 24.044], [8.456, 3.437, 23.672], [5.434, 9.164, 18.085], [1.457, 7.218, 22.277], [1.455, 4.694, 22.085], [3.206, 4.73, 24.038], [10.14, 3.374, 19.972], [4.522, 3.69, 18.107], [3.207, 0.854, 22.568], [3.847, 0.508, 16.865], [8.459, 8.687, 23.672], [6.704, 2.287, 24.099], [6.706, 0.851, 22.574], [1.456, 3.438, 23.667], [8.454, 1.966, 22.285], [1.075, 8.208, 19.126], [3.208, 6.104, 22.569], [10.136, 6.873, 18.632], [4.965, 9.943, 22.086], [6.745, 0.755, 20.574], [3.208, 7.54, 24.094], [4.962, 4.694, 22.087], [4.957, 3.438, 23.669], [3.406, 8.718, 19.963], [3.167, 5.849, 20.425], [2.976, 7.134, 18.807], [8.457, 7.217, 22.283], [9.568, -0.186, 17.696], [0.667, 9.155, 15.86], [8.456, 4.691, 22.088], [6.832, 7.253, 18.833], [8.534, 6.487, 15.346], [1.581, 9.927, 19.986], [4.959, 7.218, 22.28], [10.204, 0.852, 22.571], [3.165, 3.316, 20.162], [8.337, 5.746, 18.439], [9.81, 3.875, 17.103], [6.711, 5.805, 20.396], [8.456, 9.942, 22.089], [5.53, 5.798, 13.612], [6.706, 4.728, 24.046], [10.245, 0.264, 20.405], [10.115, 7.037, 16.589], [1.652, 3.068, 18.021], [1.455, 9.943, 22.085], [8.446, 4.366, 19.99], [10.21, 7.54, 24.095], [5.045, 9.997, 19.997], [4.96, 8.688, 23.669], [1.454, 1.967, 22.278], [1.385, 4.344, 19.964], [1.466, 5.744, 18.448], [6.723, 3.185, 19.793], [10.171, 5.873, 20.428], [6.708, 6.102, 22.572], [4.957, 1.968, 22.279], [10.206, 6.103, 22.57], [6.707, 9.978, 24.048], [3.208, 9.98, 24.037], [7.789, 1.272, 18.658], [3.205, 2.29, 24.093], [6.634, 8.737, 20.179], [4.897, 4.634, 19.816], [3.2, 0.696, 20.318], [10.207, 2.29, 24.096], [5.443, 8.96, 15.425], [5.338, 1.313, 18.932], [10.679, 7.847, 15.454], [6.685, 1.755, 19.383], [4.382, 9.427, 16.772], [1.601, 4.303, 15.451], [2.197, 5.632, 14.544], [0.437, 0.036, 16.88], [1.432, 7.045, 14.98], [5.539, 4.376, 12.235], [3.91, 5.756, 14.757], [7.95, 2.907, 13.839], [6.396, 7.992, 15.498], [3.187, 8.246, 17.045], [4.926, 6.393, 18.621], [0.675, 3.24, 16.607], [0.437, 1.598, 16.002], [7.013, 4.89, 14.745], [9.298, 4.792, 14.548], [8.123, 4.136, 14.36], [7.039, 7.502, 16.629], [8.729, 8.282, 18.989], [9.668, 7.794, 14.461], [4.926, 6.978, 12.206], [6.81, 7.369, 14.335]]}, "run_times": ["melt and quench of 2 cells with the learned potential PET-MAD, 64 runs (168 atoms): 3,073 to 8,856 s each on 4 vCPUs (AMD EPYC, Intel Xeon).", "r²SCAN relaxation, 128 runs (168 atoms): 133 to 904 s each on 16 vCPUs (AMD EPYC, Intel Xeon).", "HSE06 single point, 4 runs (168 atoms): 426 to 1,150 s each on 16 vCPUs (AMD EPYC, Intel Xeon)."]}